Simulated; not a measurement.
{"formula": "Eu(NH3)2Br2", "space_group": "C2/m", "property": "magnetic ordering temperature, exchange couplings and magnons", "method": {"name": "r²SCAN+U (U = 5.4 eV on Eu) linear response, with a classical Monte Carlo", "program": "The DFT code and UppASD 6.0.2", "known_error": "It gave 0.5 to 2.9 times the measured one, and came within a quarter for none."}, "notes": ["These values belong to the calculated collinear order, which may well not be the real one, and another order would have others.", "The spins are turned slightly, with all the electrons free to relax, and the energy is mapped on E = −Σ J e·e over pairs of unit vectors, so a positive J favours parallel spins.", "The model leaves out anisotropy, which can hold a collinear order against a small gain.", "The Curie–Weiss temperature is much rougher than an ordering temperature, and can have the wrong sign where couplings compete.", "A coupling's neighbours are the number of such pairs that an atom of its first site has, on average.", "With the same couplings, quantum spins S would have mean-field and Curie–Weiss temperatures (S + 1)/S times as large as these classical ones.", "The model leaves out the spins' dipolar energy, which matters where they order at a few kelvin.", "With a U the couplings and magnons may still be too strong. Classical spins order too low, which can hide that in the temperature.", "The remaining notes are on the crystal's structure and ground state.", "r²SCAN can make the volume of a compound of divalent Eu 5% too small.", "r²SCAN puts europium's filled 4f states too high, so the real gap may be much wider than r²SCAN's.", "r²SCAN+rVV10 can choose the wrong magnetic order, or give one to a crystal that really has none."], "caution": "Some of these results are doubtful; see the notes after them.", "structure": {"cell": {"a": 13.477, "b": 4.442, "c": 6.116, "beta": 97.37}, "sites": [["Eu", "2a", 0, 0, 0], ["N", "4i", 0.1376, 0, 0.3461], ["H", "4i", 0.2066, 0, 0.2943], ["H", "8j", 0.1351, 0.1817, 0.447], ["Br", "4i", 0.3872, 0, 0.1916]], "relaxed_in": "r²SCAN+rVV10", "starting_structure": "a guess, made by putting other elements into another crystal's structure, and relaxing or resizing it with learned potentials"}, "values": {"curie_temperature_K": null, "mean_field_temperature_K": null, "curie_weiss_temperature_K": 2.0, "model_keeps_the_order": false, "magnon_bandwidth_meV": null, "mean_spins_with_what_they_induce_μB": {"Eu": 7.0}, "chief_couplings": [{"pair": "Eu–Eu", "distance_Å": 4.44, "neighbours": 2, "J_meV": 0.26}]}, "ground_state": {"method": "r²SCAN+rVV10", "program": "dft", "energy_above_hull_meV_per_atom": 0, "magnetic_order": "ferromagnetic", "kind_of_order_is_decided_in_this_method": false}, "notes_on_the_results": {"notes": ["Europium's couplings are weak, so they can be sensitive to the PAW data, to the U, and to the orbitals on which that acts, which here are orthogonalised pseudo-atomic ones.", "In this calculation it is an insulator.", "All of one atom's couplings add up to: Eu +0.52 meV. The model fades them out between 7 and 14 Å, and each sum is of the faded ones, though the chief couplings are given whole.", "Cooled in UppASD, the model ends in another collinear order, under 0.01 meV per spin below this order. That gain is 1.5% of the cooled state's energy. In that state the Eu–Eu pairs at 6.12 Å that are parallel in this order have a mean cosine of −1.00, and the Eu–Eu pairs at 7.56 Å that are parallel in this order have a mean cosine of −1.00.", "In a classical Monte Carlo (UppASD) the cooled state orders at 0.36 K, against 2.0 K in mean field. Since that state isn't the collinear order that was calculated, neither of its temperatures is given as a value. Its couplings of over a twentieth of the strongest join the spins only into chains. The Monte Carlo's figure then rests on what little holds the order together, and on the shape of the sample that was simulated, so it isn't given as a value. Whether and where the real crystal orders would also depend on quantum fluctuations and on the anisotropy, which is left out.", "The response is on a k-mesh of 135 points, with a smearing of 0.05 eV.", "The remaining notes are on the crystal's structure and ground state.", "The magnetic order is undecided, since the lowest states are too close to rank with confidence.", "The gap depends on the order: in r²SCAN+rVV10 and on the same k-points, another state, with opposed spins and no net moment, has a gap that is 0.07 eV wider."]}, "run_times": {"this_property": ["r²SCAN+U single point (11 atoms, 100 k-points, spin-polarised, light settings): 10 s on 4 vCPUs (Intel Xeon).", "r²SCAN+U single point with exchange couplings (11 atoms, 135 k-points, spin-polarised): 4.3 min on 4 vCPUs (Intel Xeon).", "UppASD, classical Heisenberg Monte Carlo temperature scan with the model's ground state (1 spin and 30 couplings per cell, supercells of some thousands of spins): 87 s on 2 vCPUs (Intel Xeon).", "Together these used 21 vCPU-minutes."]}}